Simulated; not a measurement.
{"formula": "Sc8Cu2Al", "space_group": "C2/m", "property": "plasma frequency and Fermi velocity", "method": {"name": "r²SCAN", "program": "The DFT code and BoltzTraP2 26.3.1", "known_error": "In our tests on 28 metals, its plasma frequencies missed the measured ones by 13% in the median and were mostly too high, most of all in the magnets Fe and FeSn, at 1.7 and 2.6 times the measured."}, "notes": ["BoltzTraP2 interpolated the bands from 1047 irreducible k-points. The sums over the Fermi surface are at 300 K, without spin–orbit coupling. The plasma frequency is Drude's, unscreened. All electrons are taken to have one mean free path λ, which isn't calculated. Correlations that make electrons heavier are left out.", "These are the figures of the magnetic order that is given, and can change much with that order."], "caution": "The crystal's structure or ground state is in some doubt; see the notes after the results.", "structure": {"cell": {"a": 17.675, "b": 3.312, "c": 8.147, "beta": 103.33}, "sites": [["Sc", "4i", 0.1203, 0, 0.474], ["Sc", "4i", 0.193, 0, 0.8557], ["Sc", "4i", 0.3679, 0, 0.8522], ["Sc", "4i", 0.4667, 0, 0.2729], ["Cu", "4i", 0.256, 0, 0.3745], ["Al", "2a", 0, 0, 0]], "relaxed_in": "r²SCAN", "starting_structure": "a calculated one from the Alexandria database"}, "values": {"plasma_frequency_eV": 1.53, "rms_fermi_velocity_1e5_m_per_s": 1.57, "resistivity_times_mean_free_path_1e-16_ohm_m2": 36.4, "lowest_plasma_frequency_eV": 1.12, "highest_plasma_frequency_eV": 2.06, "resistivity_times_mean_free_path_along_best_axis_1e-16_ohm_m2": 23.1, "resistivity_times_mean_free_path_along_worst_axis_1e-16_ohm_m2": 58.8}, "ground_state": {"method": "r²SCAN", "program": "dft", "energy_above_hull_meV_per_atom": 95, "magnetic_order": "antiferromagnetic", "kind_of_order_is_decided_in_this_method": false}, "notes_on_the_results": {"notes": ["The plasma frequency is 2.06 eV along b, 1.22 at 9° from the normal to the bc plane and 1.12 at 9° from c, with a root mean square of 1.53. On their own k-mesh, these sums have 0.76 states per eV and atom at the Fermi level.", "The resistivity times λ is 23.1 × 10⁻¹⁶ Ω m² along b, 44.9 at 8° from the normal to the bc plane and 58.8 at 8° from c, with a harmonic mean of 36.4.", "The remaining notes are on the crystal's structure and ground state.", "The magnetic order is undecided, since the lowest states are too close to rank with confidence. DFT often gives a metal weak moments that the real one lacks, so this one's may not be real."]}, "run_times": {"this_property": ["r²SCAN single point with band energies, 10 runs (22 atoms, 225 k-points, spin-polarised): from 82 s (bands at 56 k-points) to 3.6 min (bands at 320 k-points) on 16 vCPUs (AMD EPYC), summing to 25 min.", "BoltzTraP2, band interpolation and Boltzmann transport, 4 runs (22 atoms, 30 bands): from 5 s (56 irreducible k-points) to 12 s (1,047 irreducible k-points) on 4 vCPUs (AMD EPYC), summing to 27 s.", "Together these used 6.6 vCPU-hours."]}}